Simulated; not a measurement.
{"formula": "CuScS2", "space_group": "C2/m", "property": "relaxed structure and formation energy", "method": {"name": "r²SCAN", "program": "dft", "known_error": "On compounds other than oxides and halides in our tests, it missed measured formation enthalpies by 0.06 eV per atom and volumes by 1.6% on average. Its competing phases and elements may have used any of our builds. Put on one zero, their energies agreed within 0.13 meV per atom in nine of ten, but about one magnetic run in fifty ended in another state."}, "notes": ["A learned potential took the relaxation's first steps, and DFT finished it. No distortion of lower symmetry was looked for, except any that an order of spins or orbitals brings, so the crystal may be unstable against one.", "The hull is built from a list of measured and predicted phases of these elements, in the same method. Most of those were relaxed by a learned potential and then loosely by DFT, which in a few left the potential's cell as it was.", "In our tests the cohesive energies of 22 transition metals missed by 0.4 eV per atom on average, and a compound carries its elements' errors in proportion.", "A label such as S1 counts that element's sites, in the structure's order.", "The formation energy is relative to fcc Cu, hcp Sc (ferromagnetic in r²SCAN, unlike the real metal; the moments lower that metal by about 40 meV per Sc atom) and orthorhombic S₈.", "r²SCAN puts Cu's and Ag's filled d levels too high, so such a compound's gap is typically 0.6 to 1.1 eV too narrow, and can close."], "structure": {"cell": {"a": 12.903, "b": 3.701, "c": 6.491, "beta": 102.91}, "sites": [["Cu", "4i", 0.0454, 0, 0.1993], ["Sc", "4i", 0.2647, 0, 0.2538], ["S", "4i", 0.1316, 0, 0.8805], ["S", "4i", 0.3621, 0, 0.6422]], "relaxed_in": "r²SCAN", "before_relaxation": {"source": "a calculated one from the Alexandria database", "space_group": "C2/m", "cell": {"a": 13.01, "b": 3.718, "c": 6.522, "beta": 103.42}, "sites": [["Cu", "4i", 0.0451, 0, 0.2021], ["Sc", "4i", 0.2642, 0, 0.2528], ["S", "4i", 0.1319, 0, 0.8785], ["S", "4i", 0.3609, 0, 0.6433]]}}, "values": {"formation_energy_eV_per_atom": -1.466, "energy_above_hull_meV_per_atom": 28, "cohesive_energy_eV_per_atom": 4.92, "band_gap_eV": 0.95, "gap_is_direct": false, "least_direct_gap_eV": 1.16, "density_g_per_cm3": 3.8, "volume_Å3_per_atom": 18.88, "magnetic_order": "none", "dimensions_of_bonding": 3, "is_polar": false, "nearest_neighbours_Å": {"Cu–S": 2.23, "Sc–S": 2.55}, "neighbours": {"Cu": "4 S (1 at 2.23, 2 at 2.31 and 1 at 2.56 Å), 1 Cu at 2.59 Å and 1 Sc at 2.77 Å [CuS₄ tetrahedron, uneven bonds, angles 95 to 120°]", "Sc": "6 S (3 at 2.55, 1 at 2.64 and 2 at 2.66 Å) and 1 Cu at 2.77 Å [ScS₆ octahedron, angles 86 to 99°]", "S1": "2 Cu at 2.23 and 2.56 Å and 3 Sc (2 at 2.55 and 1 at 2.64 Å)", "S2": "2 Cu at 2.31 Å (106° apart) and 3 Sc (1 at 2.55 and 2 at 2.66 Å)"}, "shortest_distances_of_other_pairs_Å": {"Sc–Sc": 3.7}, "lowest_mixture_of_other_formulas": [{"formula": "Cu3ScS3", "space_group": "R-3", "share_of_atoms": 0.583, "formation_energy_eV_per_atom": -0.939, "structure_is_from": "the Materials Project"}, {"formula": "Sc2S3", "space_group": "Fddd", "share_of_atoms": 0.417, "formation_energy_eV_per_atom": -2.197, "structure_is_from": "the Materials Project"}], "energy_above_that_mixture_meV_per_atom": -3}, "measured": ["Measured on ScCuS2 (P3m1): band gap 1.8 eV (optical absorption).", "Measured on ScCuS2 (P3m1): band gap 2.05 eV (powder, diffuse reflection spectroscopy).", "Measured on ScCuS2 (P3m1): smallest direct gap 2.3 eV (optical absorption).", "Measured on ScCuS2 (P3m1): volume 18.40 Å³/atom (diffraction)."], "notes_on_the_results": {"notes": ["Through its 4 S, Cu shares a face with 1 Sc, an edge with 1 Cu, and corners with 2 Cu (Cu–S–Cu 106°) and 9 Sc. Through its 6 S, Sc shares a face with 1 Cu, edges with 6 Sc, and corners with 9 Cu.", "The crystal lies 28 meV per atom above another structure of this formula, a measured one (COD 1527295) in space group P3m1. That structure has a formation energy of −1.493 eV per atom and 18.1 Å³ per atom, and is listed with 4 atoms in its primitive cell. On its own mesh of k-points, that structure's gap is 1.1 eV in r²SCAN.", "No moments survive from a start with parallel spins.", "The band gap is indirect, from Γ to a point near k = (0.82, 0.47, −0.54). The least direct gap lies at Γ. Here k is in the reciprocal axes of the conventional cell."]}, "run_times": {"relaxation_and_ground_state": ["The learned potential PET-MAD, first guess at the structure, which DFT may not use (8 atoms): 16 s on 4 vCPUs (AMD EPYC).", "r²SCAN single point, 3 runs (8 atoms): from 17 s (72 k-points, spin-polarised) to 17 s (240 k-points) on 4 vCPUs (Intel Xeon), summing to 51 s.", "r²SCAN relaxation (8 atoms, 128 k-points, 6 steps): 6 s on 16 vCPUs (AMD EPYC).", "r²SCAN single point with band energies (8 atoms, 160 k-points, bands at 234 k-points): 8 s on 16 vCPUs (Intel Xeon).", "r²SCAN single point with band energies, 2 runs (8 atoms, 160 k-points): 13 s (bands at 21 k-points) and 13 s (bands at 15 k-points) on 4 vCPUs (Intel Xeon).", "Together these used 9.9 vCPU-minutes."]}}